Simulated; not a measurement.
{"formula": "Ba3Al2Sn2", "space_group": "Immm", "property": "Raman spectrum", "method": {"name": "harmonic modes at Γ, from force constants by perturbation theory in r²SCAN", "program": "The DFT code, with our own scripts for the modes and their symmetries", "known_error": "In our tests on 8 metals, half of 23 measured Raman lines were met within 2.1%, but three were 13 to 15% off."}, "notes": ["The lines' areas aren't calculated.", "The k-points can move a metal's low modes far: in our tests a denser mesh raised one by half in one metal, and made a large imaginary one real in another.", "The values leave out spin–orbit coupling."], "caution": "Some of these results are doubtful; see the notes after them.", "values": {"lines_allowed_by_symmetry": 9, "strongest_line_cm-1": null, "strongest_line_percent_of_area": null, "strongest_line_efficiency_1e-9_per_cm_per_sr": null, "total_efficiency_1e-9_per_cm_per_sr": null, "lines": [{"frequency_cm-1": 47, "symmetry": "B3g", "kinetic_energy_and_motion": "Sn 58%, Ba 39%"}, {"frequency_cm-1": 49, "symmetry": "B2g", "kinetic_energy_and_motion": "Ba 67%, Sn 30%"}, {"frequency_cm-1": 79, "symmetry": "Ag", "kinetic_energy_and_motion": "Ba 98%"}, {"frequency_cm-1": 93, "symmetry": "B3g", "kinetic_energy_and_motion": "Ba 51%, Sn 41%"}, {"frequency_cm-1": 96, "symmetry": "B2g", "kinetic_energy_and_motion": "Sn 58%, Ba 33%"}, {"frequency_cm-1": 102, "symmetry": "Ag", "kinetic_energy_and_motion": "Sn 97%"}, {"frequency_cm-1": 130, "symmetry": "B3g", "kinetic_energy_and_motion": "Al 90%"}, {"frequency_cm-1": 257, "symmetry": "B2g", "kinetic_energy_and_motion": "Al 88%"}, {"frequency_cm-1": 372, "symmetry": "Ag", "kinetic_energy_and_motion": "Al 99%"}], "optical_modes_by_where_symmetry_allows_them": {"Raman": "3Ag + 3B2g + 3B3g", "infrared": "3B1u + 3B2u + 3B3u"}}, "structure": {"cell": {"a": 4.614, "b": 5.286, "c": 20.721}, "sites": [["Ba", "2a", 0, 0, 0], ["Ba", "4j", 0.5, 0, 0.182], ["Al", "4i", 0, 0, 0.4385], ["Sn", "4j", 0.5, 0, 0.3644]], "relaxed_in": "r²SCAN", "starting_structure": "a measured one from the Crystallography Open Database"}, "ground_state": {"method": "r²SCAN", "program": "dft", "energy_above_hull_meV_per_atom": 0, "magnetic_order": "none"}, "notes_on_the_results": {"notes": ["In r²SCAN the crystal has no gap, so any laser would be in resonance.", "A separate calculation of its harmonic spectrum, by frozen waves, found no imaginary mode at its own wavevectors."]}, "run_times": {"this_property": ["r²SCAN DFPT Γ-point phonons with their ground state (7 atoms, 392 k-points): 13 min on 16 vCPUs (AMD EPYC)."]}}